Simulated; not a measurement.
{"formula": "MnGaGe", "space_group": "P4/nmm", "property": "vacancy", "of": {"defect": "Ga vacancy", "charge": 0}, "method": {"name": "r²SCAN supercell, relaxed in a fixed cell", "program": "dft", "known_error": "In 25 pure metals the vacancy's energy was 0.3 eV from the measured one on average and up to 1.1 eV off; no alloy or metallic compound was checked, and of magnetic compounds only two oxides, whose O vacancies were 0.3 and 0.9 eV too high."}, "notes": ["It is in an antiferromagnetic supercell of 48 atoms that repeats every 10.0 Å.", "In the compound the chemical potential of Ga is at most its element's, and wherever it is lower, the vacancy costs less by as much.", "The remaining notes are on the crystal's structure and ground state.", "r²SCAN can give a metal moments that are too large, or that the real one lacks, and can choose the wrong order.", "r²SCAN's large moments on Mn made several metals' volumes over 5% too large in our tests."], "structure": {"origin_choice": 2, "cell": {"a": 4.055, "c": 5.904}, "sites": [["Mn", "2a", 0.75, 0.25, 0], ["Ga", "2c", 0.25, 0.25, 0.2995], ["Ge", "2c", 0.25, 0.25, 0.7227]], "relaxed_in": "r²SCAN", "starting_structure": "a calculated one from the Materials Project"}, "values": {"formation_energy_with_its_atom_put_in_its_element_eV": 1.1, "the_same_with_no_atom_moved_eV": 1.18, "element_as": "α-Ga (space group Cmce)", "change_of_net_moment_muB": 0.0}, "ground_state": {"method": "r²SCAN", "program": "dft", "energy_above_hull_meV_per_atom": 41, "magnetic_order": "antiferromagnetic"}, "notes_on_the_results": {"notes": ["Relaxing moves the nearest atoms: 5 Ge by 0.02 Å inwards on average; 4 Mn by 0.02 Å inwards on average.", "A learned potential (PET-OMat) gave DFT its first guess, and found no other low minimum by pushing the atoms around this vacancy."]}, "run_times": {"this_property": ["The learned potential PET-OMat, relaxations of a supercell with a vacancy (47 atoms, 1 defect position): 18 s on 16 vCPUs (Intel Xeon).", "r²SCAN relaxation in a fixed cell, 2 runs (3×3×3 k-mesh, spin-polarised): 68 s (48 atoms, 4 steps) and 81 s (47 atoms, 5 steps) on 16 vCPUs (AMD EPYC).", "r²SCAN single point, 2 runs (6 atoms, spin-polarised): 14 s (216 k-points) and 45 s (1,536 k-points) on 4 vCPUs (AMD EPYC).", "r²SCAN single point, 2 runs (47 atoms, spin-polarised): 46 s (3×3×3 k-mesh) and 4.0 min (192 k-points) on 16 vCPUs (AMD EPYC).", "Together these used 2.1 vCPU-hours.", "Its runs, timed or not, include those on the perfect crystal, but not any shared ones behind its element's energy."]}}